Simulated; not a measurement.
{"formula": "FrRb(O2)2", "space_group": "C2/m", "property": "refractive index and optical absorption", "method": {"name": "r²SCAN by independent particles, moved to HSE06's gap, without excitons, local fields, phonons or spin–orbit coupling", "program": "dft", "known_error": "We have no test on magnets, and in our tests on 54 other crystals with direct gaps over 1.2 eV, it missed the refractive index measured below the gap by 3% on average."}, "notes": ["The onsets share the error of HSE06's gap. We have no test on such magnets, and in our tests on 44 magnetic insulators of 3d metals HSE06 missed the measured gap by 0.7 eV on average.", "Coordinates of k are in the reciprocal axes of the conventional cell.", "The remaining notes are on the crystal's structure and ground state.", "Nearly all the compounds of Fr from which the hull is built are copies of like elements' compounds, so a missing competing phase is likelier than usual.", "Where the moments lie on non-metals, the gap in r²SCAN can be far narrower than a hybrid functional's.", "r²SCAN can choose the wrong magnetic order, or give one to a crystal that really has none."], "caution": "Some of these results are doubtful; see the notes after them.", "values": {"refractive_index_at_long_wavelengths": 1.71, "electronic_permittivity": 2.92, "refractive_index_at_589_nm": 2.0, "refractive_index_at_589_nm_by_polarisation": {"along b": 1.72, "at 50° from c": 1.89, "at 24° from a": 2.34}, "birefringence_at_long_wavelengths": 0.331, "birefringence_at_589_nm": 0.617, "abbe_number": null, "onset_of_direct_absorption_at_1_per_μm_eV": 2.36, "onset_above_band_gap_eV": 0.29, "onset_of_direct_absorption_at_10_per_μm_eV": 2.49, "direct_absorption_at_589_nm_per_μm": 0, "efficiency_of_an_ideal_solar_cell_0.5_μm_thick_by_direct_absorption_percent": 10.9}, "structure": {"cell": {"a": 8.465, "b": 4.101, "c": 8.628, "beta": 116.27}, "sites": [["Fr", "2a", 0, 0, 0], ["Rb", "2d", 0, 0.5, 0.5], ["O", "4i", 0.1913, 0, 0.772], ["O", "4i", 0.2868, 0, 0.6839]], "relaxed_in": "r²SCAN", "starting_structure": "a guess, made by putting other elements into another crystal's structure, with its cell estimated from like compounds, by learned potentials and a fit to DFT's volumes"}, "ground_state": {"method": "r²SCAN", "program": "dft", "energy_above_hull_meV_per_atom": 4, "magnetic_order": "ferromagnetic", "kind_of_order_is_decided_in_this_method": false}, "notes_on_the_results": {"notes": ["Every transition is moved up by 1.75 eV, which makes the least direct gap 2.28 eV, as in HSE06. The band gap in HSE06 is 2.07 eV, and without phonons nothing is absorbed between the two.", "The transition across r²SCAN's least direct gap, at a point near k = (0, 0.6, 0), is forbidden or nearly so: its Kane energy 2|p|²/m is under 0.01 eV. No transition at that point up to 3.0 eV higher has a mean Kane energy of 1 eV.", "Some polarisation reaches 1 per μm at 2.31 eV, and at 2.46 eV all of them do, a spread of 0.14 eV. The first polarisation lies nearly perpendicular to the bc plane and the last along b, 90° apart.", "Up to 9 eV, the mean ε₂, smoothed by 0.1 eV, has peaks of 6.3 at 2.6 eV and 1.9 at 7.3 eV.", "The mean index rises by 1.1575 from 656 to 486 nm, for an Abbe number of 0.9, which doesn't count, since the crystal absorbs at or near those wavelengths.", "Sunlight (AM1.5G) offers 13.0 mA/cm² above the band gap of 2.07 eV, of which a film 500 nm thick on a mirror, with no reflection at its front, absorbs 6.8 by direct transitions. With only the radiative loss of a perfect absorber with that gap, a film's efficiency would be 10.9%. That is as uncertain as the absorption near the edge.", "The shift exceeds the gap that it corrects, so the strength of the absorption near the edge is uncertain. Where that absorption is strong, the index is uncertain too, even at long wavelengths. In a magnet one shift for all transitions is crude, and those within an ion's own shell, which colour many such crystals, are missing. Local fields, which are strong in a molecule or a molecular ion, would lower the index most along its bonds, and can halve the birefringence.", "The remaining notes are on the crystal's structure and ground state.", "The magnetic order is undecided, since the lowest states are too close to rank with confidence.", "The gap depends on the order: in r²SCAN and on the same k-points, another state, with opposed spins and no net moment, has a gap that is 0.09 eV wider."]}, "run_times": {"this_property": ["HSE06 single point with band energies (6 atoms, 64 k-points, bands at 4 k-points, spin-polarised): 17 s on 16 vCPUs (Intel Xeon).", "r²SCAN single point with independent-particle optics, 2 runs (6 atoms, 400 k-points, spin-polarised): 53 s (1 k-point for the optics, 10 empty bands) and 2.3 min (26 empty bands, k·p interpolation between the k-points) on 16 vCPUs (Intel Xeon).", "Together these used 56 vCPU-minutes."]}}